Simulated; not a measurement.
{"formula": "Rb2BeHfSe4", "space_group": "Fddd", "property": "Bader charges", "method": {"name": "r²SCAN+rVV10, with Bader's analysis of the density", "program": "our DFT code", "known_error": "In our tests on over 100 crystals, our DFT code's and VASP's mean charges of an element differed by 0.01 e in the median, and by about 0.3 e at most, in perchlorates, where our DFT code's match a calculation with all the electrons."}, "notes": ["A Bader charge is not an oxidation state: in a salt it's usually smaller, and in an alloy it also counts how the atoms share the space.", "Our own script averages the atoms' charges, and gives any maximum of the density on a bond between two like atoms of a non-metal or metalloid to those atoms.", "The values leave out spin–orbit coupling.", "The remaining notes are on the crystal's structure and ground state.", "The gap in r²SCAN+rVV10 is typically 20 to 30% too narrow, by our tests."], "structure": {"origin_choice": 2, "cell": {"a": 5.822, "b": 13.837, "c": 24.781}, "sites": [["Rb", "16g", 0.125, 0.125, 0.447], ["Be", "8a", 0.125, 0.125, 0.125], ["Hf", "8b", 0.125, 0.125, 0.625], ["Se", "32h", 0.1005, 0.2775, 0.3214]], "relaxed_in": "r²SCAN+rVV10", "starting_structure": "a calculated one from the Alexandria database"}, "values": {"mean_charges_e": {"Rb": 0.83, "Be": 1.61, "Hf": 1.9, "Se": -1.3}, "mean_basin_volumes_Å3": {"Rb": 30.5, "Be": 2.5, "Hf": 15.6, "Se": 42.6}}, "ground_state": {"method": "r²SCAN+rVV10", "program": "our DFT code", "energy_above_hull_meV_per_atom": 64, "magnetic_order": "none"}, "run_times": {"this_property": ["Our DFT code, r²SCAN+rVV10 single point with Bader charges (16 atoms, 80 k-points): 21 s on 16 vCPUs (Intel Xeon)."]}}